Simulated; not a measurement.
{"formula": "KReO4", "space_group": "I4_1/a", "property": "band gap", "method": {"name": "HSE06, without phonons or spin–orbit coupling, but for the values that name the coupling", "program": "dft"}, "notes": ["The change that spin–orbit coupling makes to the gap is from HSE06 made self-consistent with it."], "structure": {"origin_choice": 2, "cell": {"a": 5.699, "c": 12.495}, "sites": [["K", "4a", 0, 0.25, 0.125], ["Re", "4b", 0, 0.25, 0.625], ["O", "16f", 0.1244, 0.0336, 0.7039]], "relaxed_in": "r²SCAN", "starting_structure": "a measured one from the Crystallography Open Database"}, "values": {"band_gap_eV": 5.67, "gap_type": "direct", "valence_top_at": "Γ", "conduction_bottom_at": "Γ", "least_direct_gap_eV": 5.67, "band_gap_with_spin_orbit_eV": 5.63, "least_direct_gap_with_spin_orbit_eV": 5.63}, "ground_state": {"method": "r²SCAN", "program": "dft", "energy_above_hull_meV_per_atom": 0, "band_gap_eV": 4.59, "band_gap_with_spin_orbit_eV": 4.55, "magnetic_order": "none"}, "notes_on_the_results": {"notes": ["The remaining notes are on the crystal's structure and ground state.", "An estimate puts this formula's other structure higher. It rests on a stored DFT result in the DFT code's r²SCAN+rVV10, shifted by a fit to the scale of the DFT code's r²SCAN. Only the shift depends on a structure that a learned potential relaxed."], "on_the_method": {"known_error": "In our tests on 35 oxides of early transition metals to which it gave over 4 eV, HSE06's gap was always wider than the measured one, mostly an edge of absorption, by 1.0 eV on average."}}, "run_times": {"this_property": ["HSE06 single point with band energies (12 atoms, 32 k-points, bands at 2 k-points): 15 s on 16 vCPUs (AMD EPYC).", "HSE06 single point (12 atoms, 16 k-points): 8 s on 16 vCPUs (AMD EPYC).", "HSE06+SOC single point (12 atoms, 16 k-points): 24 s on 16 vCPUs (AMD EPYC).", "Together these used 13 vCPU-minutes."]}}